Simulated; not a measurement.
{"formula": "Ga2SbP", "space_group": "I-42d", "property": "point defect", "of": {"defect": "Mg on Ga's site"}, "method": {"name": "DD-RSH-CAM supercell at one k-point, with the atoms held where r²SCAN left them after a search in PBEsol, and corrected for its size", "program": "VASP 6.6.1, with our DFT code for the band gap and the permittivities, and pydefect 0.10.1 for the correction", "known_error": "Four deep acceptors' levels were 0.4 to 1.2 eV deeper than measured."}, "notes": ["Charges from +1 to −1 were calculated, in a supercell of 48 atoms whose images lie 10.8 Å apart. There, at one mean-value k-point, away from Γ, VASP relaxed ten defect structures with PBEsol, and then, with r²SCAN, the best at each charge that the defect held. A relaxation stops, often at its first step in the second functional, once it is predicted to gain under 4 meV more in the first or 8 meV in the second, and that gain is counted. One that runs out of steps may have up to 50 meV left. The size correction (after Kumagai and Oba) uses a static permittivity of 14.0.", "Only the nearest neighbours are listed, so longer bonds may be left out.", "A shallow level's depth isn't the hybrid's own, since the model takes its mass and permittivity from the study in r²SCAN.", "The remaining notes are on the crystal's structure and ground state.", "The gap in r²SCAN is typically 20 to 30% too narrow, by our tests.", "With spin–orbit coupling a gap in r²SCAN is usually too narrow, so it needn't be nearer the real one than the gap without."], "caution": "Some of these results are doubtful; see the notes after them.", "values": {"host_band_gap_eV": 1.63, "stable_charges": [0, -1], "transition_levels": [{"charges": "0/-1", "above_valence_band_eV": 0.03, "below_conduction_band_eV": 1.61, "kind": "shallow acceptor"}]}, "structure": {"cell": {"a": 5.795, "c": 11.494}, "sites": [["Ga", "8d", 0.2872, 0.25, 0.125], ["Sb", "4a", 0, 0, 0], ["P", "4b", 0, 0, 0.5]], "relaxed_in": "r²SCAN", "starting_structure": "a calculated one from the Alexandria database"}, "ground_state": {"method": "r²SCAN", "program": "our DFT code", "energy_above_hull_meV_per_atom": 37, "magnetic_order": "none"}, "notes_on_the_results": {"notes": ["VASP then ran DD-RSH-CAM on two of the defect's structures and on the perfect cell, with the atoms held. Those are the states that were stable in r²SCAN or might become so, and the hybrid hasn't tested any other charge. The valence-band top is the perfect cell's highest level, moved by r²SCAN's step from its k-point to the true top, and the gap of 1.6 eV is DD-RSH-CAM's by our DFT code. These values leave out spin–orbit coupling, which narrows the ground state's gap by 0.10 eV. DD-RSH-CAM's share of exact exchange falls from 100% at short range to 8% at long range, which is the inverse of the crystal's electronic permittivity, and is half way between at 0.4 Å.", "As the Fermi level rises through the gap, the defect's charge goes from 0 to −1. (0/−1) is shallow: no deeper state of its hole was found, and a hydrogen-like model with a calculated band mass of 0.39 free-electron masses binds it by roughly 0.027 eV. No positive state was found to be stable in the gap.", "Counting from the valence-band top, the study from r²SCAN's energies, in HSE06's gap of 1.6 eV, has (0/−1) shallow, about 0.027 eV from the valence-band top by a hydrogen-like model.", "At a charge of −1, it has 2 P at 2.46 Å and 2 Sb at 2.73 Å, where Ga had 2 P at 2.38 Å and 2 Sb at 2.63 Å.", "In DD-RSH-CAM some of the charge is in a band at a charge of 0, so that state is left out.", "These further numbers aren't settled. A state at a charge of 0 isn't counted, since some of the charge is in a band. If it is counted, then by DD-RSH-CAM's own states, at 0 and −1, (0/−1) lies 0.12 eV above the valence-band top. The energy of so spread a hole depends on the cell. At its one k-point, the perfect crystal's highest filled level lies 0.27 eV below the valence-band top, and the hole gains up to 0.15 eV by exchange with itself."]}, "run_times": {"this_property": ["Our DFT code, r²SCAN DFPT permittivity and Born charges with their ground state (8 atoms, 147 k-points, 9×9×9 k-mesh for the density and further k-points of its own for the field's response): 57 s on 16 vCPUs (AMD EPYC).", "Our DFT code, RPA@r²SCAN dielectric matrix at one q-point with its ground state (8 atoms, 4 k-points, 805 empty bands, 150 eV screening cutoff): 17 s on 16 vCPUs (Intel Xeon).", "Our DFT code, DD-RSH-CAM single point (8 atoms, 75 k-points): 33 s on 16 vCPUs (Intel Xeon).", "Our DFT code, DD-RSH-CAM's screened stand-in single point with band energies (8 atoms, 75 k-points, bands at 3 k-points): 66 s on 16 vCPUs (Intel Xeon).", "Our DFT code, r²SCAN single point (8 atoms, 75 k-points): 10 s on 4 vCPUs (Intel Xeon Platinum 8259CL).", "Our DFT code, HSE06 single point with band energies (8 atoms, 75 k-points, bands at 3 k-points): 62 s on 16 vCPUs (Intel Xeon).", "Our DFT code, r²SCAN single point with band energies (8 atoms, 5×5×5 k-mesh, bands at 4 k-points): 13 s on 4 vCPUs (Intel Xeon Platinum 8259CL).", "Our DFT code, r²SCAN DFPT Γ-point phonons, permittivity and Born charges with their ground state (8 atoms, 147 k-points, 9×9×9 k-mesh for the density and further k-points of its own for the field's response): 66 s on 16 vCPUs (AMD EPYC).", "pydefect, finite-size charge corrections, 10 runs: 2 to 3 s each on 4 vCPUs (Intel Xeon), summing to 23 s.", "Its runs, timed or not, include those on the perfect crystal, and the semilocal search for the defect's structures."]}}